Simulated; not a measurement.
{"material": "Pnma SrZrO₃(001) on Pm-3m NiAl(110)", "what": "A dielectric film's permittivity, and the inverse capacitance of its ideal interface, calculated in r²SCAN+rVV10", "check_against_measurements": "The interface capacitance from this method failed its check against measurements, so it is only an ideal, abrupt interface's and shouldn't be taken for a real device's. On six measured capacitors it did worse than guessing, being about 60 m²/F too low for two of amorphous Al₂O₃, for which sapphire stood in, and from 7 too low to 9 too high for the others. The permittivities were far better than guessing, but also missed the bars that were set beforehand: the static one through a few crystals with soft modes, and the electronic one narrowly.", "cell": {"method": "Both lattices are from r²SCAN+rVV10 in VASP, and the electrode is strained to fit the film. This is the pair's smallest fit, whose faces needn't be those that would grow. The learned potential PET-MAD, with D3's dispersion, relaxed 32 placings and chose the endings and how the two lie. r²SCAN+rVV10 in our DFT code then relaxed the stack to 0.01 eV/Å, within any symmetry that it nearly had, and with the electrode's last 3 Å held where that potential left it. The DFT runs have no spin. It wasn't searched for unstable modes, and nothing tests whether the two would react.", "film": {"bulk_lattice_lengths_A": [5.826, 8.203, 5.782], "atoms": 90, "thickness_between_outer_atoms_A": 25.0, "plane_at_the_interface_before_relaxing": "2 O"}, "electrode": {"bulk_lattice_lengths_A": [2.857, 2.857, 2.857], "atoms": 40, "thickness_between_outer_atoms_A": 8.2, "plane_at_the_interface_before_relaxing": "4 Ni and 4 Al", "strain_in_the_plane": "+1.9% and +1.5%"}, "shortest_distance_across": "1.80 Å, from the electrode's Al to the film's O"}, "definitions": "The permittivity is along the film's normal. For a film of thickness t, 1/C per area is t/(ε ε₀) plus this one interface's inverse capacitance, and a capacitor's other interface adds its own. t counts from where the film would begin if all its atoms had the density of its middle, and each Å by which that plane is moved into the film adds 11.29/ε m²/F. A negative value only means that the film acts thinner than t. The added oxide thickness is the same quantity in Å of SiO₂. The electrode's imperfect screening is included. A small part of that, the Fermi level's rise within its bands, was worked out from its levels outside the program. Here t counts from 1.35 Å above the electrode's highest atom. Our DFT code's own output counts t from the input's dielectric_boundary, midway between the two sides, and lacks that small part, so it prints another value.", "with_relaxed_ions": {"method": "r²SCAN+rVV10, on 5×3 k-points with 0.15 eV of Gaussian smearing. A charged sheet over the film draws in 3×10¹² electrons per cm², and the values come from a straight line through the potential's change in the film. The ions relax in its field, at 0 K, with the film free along its normal and in shear but clamped in its plane. Constant forces cancel those that the first relaxation left.", "program": "Our DFT code (PAW, 500 eV)", "known_error": "The permittivity was a median of 4% from measurements at room temperature, on 39 crystals, but four of the five measured above 30 came out 18 to 110% too high. The inverse capacitance failed its check, and in trials on about 40 stacks a thicker film, a tighter relaxation or an electrode's finer k-mesh moved it by up to 0.8 m²/F, but for one that then fell into another structure.", "warnings": ["Some of these results are doubtful; see the notes after them."], "errors_from_the_lines_bend_and_any_leak_alone": {"permittivity": 1.0, "inverse_capacitance_m2_per_F": 0.1}, "static_permittivity": 31.6, "inverse_interface_capacitance_m2_per_F": 1.2, "added_oxide_thickness_A": 0.4, "notes_on_the_results": {"warnings": ["The gate stack's results may be inaccurate because the permittivity varies by 3.0% near the middle of the film. Use a thicker film of one material.", "So high a permittivity rests on a soft mode, and is very sensitive to the lattice and the temperature."]}}, "with_frozen_ions": {"method": "r²SCAN+rVV10, on 5×3 k-points with 0.15 eV of Gaussian smearing. A charged sheet over the film draws in 3×10¹² electrons per cm², and the values come from a straight line through the potential's change in the film. The ions are frozen.", "program": "Our DFT code (PAW, 500 eV)", "known_error": "The permittivity was 5% too high on average, against 36 measured crystals. This inverse capacitance wasn't compared with measurements. A k-mesh twice as fine moved it by up to 0.3 m²/F on ten electrodes. VASP repeated it within 0.5 on five of the six stacks that had a value in both codes.", "errors_from_the_lines_bend_and_any_leak_alone": {"permittivity": 0.001, "inverse_capacitance_m2_per_F": 0.01}, "electronic_permittivity": 4.28, "inverse_interface_capacitance_m2_per_F": 0.7, "added_oxide_thickness_A": 0.2}, "bulk_crystal": {"method": "The dielectric response of the film's bulk crystal in r²SCAN+rVV10, along the film's normal, at 0 K and in a fixed cell", "program": "our DFT code", "known_error": "Against measurements, the electronic value was 5% too high on average (41 crystals). The static one was a median of 5% off (43), but up to 60% too high where a mode is soft, and over three times too high in rutile.", "pressure_at_this_lattice_GPa": -0.5, "static_permittivity": 31.2, "electronic_permittivity": 4.29}, "structure": {"about": "As relaxed above. The first 90 atoms are the film's.", "cell_in_the_plane_A": [[5.826, 0.0], [0.0, 8.203]], "symbols": "O O O Sr Zr Zr Sr O O O O O O Sr Zr Zr Sr O O O O O O Sr Zr Zr Sr O O O O O O Sr Zr Zr Sr O O O O O O Sr Zr Zr Sr O O O O O O Sr Zr Zr Sr O O O O O O Sr Zr Zr Sr O O O O O O Sr Zr Zr Sr O O O O O O Sr Zr Zr Sr O O O Ni Al Ni Al Ni Al Ni Al Ni Al Ni Al Ni Al Ni Al Ni Al Ni Al Ni Al Ni Al Ni Al Ni Al Ni Al Ni Al Ni Al Ni Al Ni Al Ni Al", "positions_A": "1.91 4.05 41.00; 1.91 0.05 41.00; 5.59 6.15 40.50; 3.08 2.05 40.13; 0.24 8.15 40.05; 0.24 4.15 40.05; 3.06 6.15 40.30; 5.65 2.05 40.04; 4.12 4.28 38.91; 4.12 8.02 38.91; 1.11 4.36 38.30; 1.11 7.94 38.30; 2.71 2.05 37.64; 5.62 6.15 37.19; 2.94 0.01 37.23; 2.94 4.09 37.23; 0.16 2.05 37.19; 3.02 6.15 36.84; 4.57 3.77 35.98; 4.57 0.33 35.98; 1.68 3.80 35.53; 1.68 0.30 35.53; 0.09 6.15 34.74; 3.09 2.05 34.36; 0.01 0.01 34.32; 0.01 4.10 34.32; 2.74 6.15 34.30; 5.72 2.05 33.89; 4.15 4.42 33.09; 4.15 7.88 33.09; 1.24 4.42 32.66; 1.24 7.88 32.66; 2.80 2.05 31.86; 5.64 6.15 31.48; 2.91 0.00 31.44; 2.91 4.10 31.44; 0.18 2.05 31.39; 3.02 6.15 31.01; 4.58 3.78 30.21; 4.58 0.32 30.21; 1.67 3.78 29.78; 1.67 0.32 29.78; 0.11 6.15 28.98; 3.09 2.05 28.59; 0.00 0.00 28.55; 0.00 4.10 28.55; 2.73 6.15 28.51; 5.72 2.05 28.12; 4.15 4.43 27.32; 4.15 7.88 27.32; 1.24 4.42 26.89; 1.24 7.88 26.89; 2.81 2.05 26.09; 5.65 6.15 25.69; 2.91 0.00 25.66; 2.91 4.10 25.66; 0.19 2.05 25.63; 3.02 6.15 25.23; 4.60 3.80 24.46; 4.60 0.30 24.46; 1.68 3.78 24.00; 1.68 0.32 24.00; 0.13 6.15 23.15; 3.07 2.05 22.77; -0.01 0.01 22.79; -0.01 4.09 22.79; 2.73 6.15 22.74; 5.70 2.05 22.37; 4.12 4.39 21.60; 4.12 7.91 21.60; 1.24 4.32 21.09; 1.24 7.98 21.09; 2.89 2.05 20.21; 5.65 6.15 20.00; 2.92 8.19 19.88; 2.92 4.11 19.88; 0.15 2.05 19.88; 2.98 6.15 19.56; 4.76 4.01 18.84; 4.76 0.09 18.84; 1.87 3.89 18.08; 1.87 0.21 18.08; 0.23 6.15 17.45; 3.06 2.05 16.83; 5.81 0.00 17.14; 5.81 4.10 17.14; 2.84 6.15 17.00; 5.74 2.05 17.17; 4.14 4.24 16.00; 4.14 8.06 16.00; 2.74 2.05 6.13; 4.20 0.00 6.00; 2.74 0.00 8.08; 4.20 2.05 8.03; 2.75 2.05 10.04; 4.20 8.20 10.05; 2.76 0.00 12.03; 4.22 2.05 12.06; 2.68 2.05 13.83; 4.17 8.19 14.20; 2.74 6.15 6.13; 4.20 4.10 6.00; 2.74 4.10 8.08; 4.20 6.15 8.03; 2.76 6.15 10.04; 4.20 4.10 10.05; 2.76 4.10 12.03; 4.22 6.15 12.09; 2.62 6.15 13.82; 4.17 4.11 14.20; 5.65 2.05 6.13; 1.28 0.00 6.00; 5.65 0.00 8.08; 1.28 2.05 8.03; 5.64 2.05 10.02; 1.28 0.00 10.04; 5.64 8.20 12.06; 1.26 2.05 11.98; 5.73 2.05 13.94; 1.31 0.02 14.03; 5.65 6.15 6.13; 1.28 4.10 6.00; 5.65 4.10 8.08; 1.28 6.15 8.03; 5.63 6.15 10.02; 1.28 4.10 10.04; 5.64 4.10 12.06; 1.26 6.15 11.95; 5.80 6.15 13.92; 1.31 4.08 14.03"}, "run_times": ["structure search with the learned potential PET-MAD and D3 (130 atoms): 292 s on 16 vCPUs (AMD EPYC).", "r²SCAN+rVV10 relaxation of the stack in our DFT code (130 atoms): 473 s on 16 vCPUs (AMD EPYC).", "r²SCAN+rVV10 gating of the stack with frozen ions in our DFT code (130 atoms): 605 s on 16 vCPUs (AMD EPYC).", "r²SCAN+rVV10 gating of the stack with relaxed ions in our DFT code (130 atoms): 1,888 s on 32 vCPUs (AMD EPYC).", "r²SCAN+rVV10 dielectric response of the bulk crystal in our DFT code (20 atoms): 129 s on 16 vCPUs (AMD EPYC)."]}